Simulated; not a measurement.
{"material": "amorphous Ho₀.₈Sn₀.₂O₁.₆ on 4H-SiC", "family": "amorphous insulators on GaN and silicon carbide", "design": {"channel": "4H-SiC", "host": "Ho", "guest": "Sn", "share": 0.2, "nitrogen": 0}, "what": "band alignment of amorphous Ho₀.₈Sn₀.₂O₁.₆ on 4H-SiC(0001)", "method": "The line-up is the mean of 10 stacks in r²SCAN, and the insulator's edges are the median of 6 vibrating cells in dielectric-dependent PBE0. All were quenched with the learned potential PET-MAD. The channel's edges are HSE06's, with spin–orbit coupling. The code is our DFT code, but for the channel's lattice and spin–orbit shift and the permittivity, which are VASP's. The interfaces are abrupt, with no interlayer. A stack has a gap if r²SCAN gives it over 0.3 eV at its one k-point. The others are averaged in, and the barriers are unsound if they are the majority. The optical permittivity is from r²SCAN in VASP.", "check_against_measurements": {"summary": "Barriers for holes were compared with 18 photoemission values from three groups, mostly of simple oxides on GaN. A change of insulator within one group's values was 0.63 eV off, against 1.03 eV for predicting no change, but among the metal oxides alone it was hardly better than predicting no change. Barriers for electrons failed the same check (1.6 eV off, no better than no change), and oxynitrides, the interface's own dipole and the other properties are unchecked.", "properties": {"barrier for holes": {"bar": "missed, with an error in a change of 0.63 eV, where 0.5 was allowed and predicting no change gives 1.03", "least_change_taken_as_resolved": "0.65 eV"}}, "failed": {"barrier for electrons": "an error in a change of 1.63 eV, against a bar of 0.50 and 1.60 for predicting no change"}}, "known_limit": "Against 12 measured cases on GaN and SiC, ten of this method's conduction edges were within about 0.8 eV, as often high as low. MgO's was about 3 eV too low, and that of an oxide of Al and Ti 1.5 eV too high. So a change in the barrier for electrons between insulators was no better than predicting none. Where our DFT code holds a lanthanide's 4f shell in the core, it uses pslibrary's PAW files with an added f projector. That projector was set by agreement with VASP, so a repeat in VASP isn't wholly independent.", "caveats": ["The learned potential treated Ho as Y. DFT has Ho with its 4f shell in the core, so the edges leave out any 4f levels.", "By our own rule, a cell is partly crystallised if its cations' strongest Bragg peak is over half a perfect crystal's. Glassy ones have 0.15 to 0.4 of it, and some lie between.", "The hybrid's gaps of these glasses can miss those of real films by about 2 eV either way. Silica's is 9.9 eV against a measured 8.9 (Afanas'ev and Stesmans, 2000), and MgO's barriers on GaN are 2.3 eV for holes and 0.1 for electrons, against a measured 1.2 and 2.8 (Supardan and colleagues, 2019)."], "percent_of_stacks_with_a_gap": 10.0, "channel_gap_ev": 3.137, "values": {"electron_barrier_ev": null, "hole_barrier_ev": null, "insulator_gap_ev": 4.774, "density_g_cm3": 8.237, "optical_permittivity": 3.878}, "standard_errors_of_sampling": {"electron_barrier_ev": 0.187, "hole_barrier_ev": 0.13, "insulator_gap_ev": 0.186, "density_g_cm3": 0.104, "optical_permittivity": 0.045}, "partly_crystallised_but_counted_with_the_rest": {"stacks": "4 of 10", "cells_of_the_glass": "0 of 6"}, "definitions": "The barrier for holes is the channel's valence edge less the insulator's, and that for electrons is the insulator's conduction edge less the channel's. By our own rule, the glass's valence edge passes over one filled level for every 20 anions, which in oxides usually puts it 0.2 to 0.7 eV under the highest, and with nitrogen can put it further. Its conduction edge passes over up to as many empty levels that are spread over fewer than ten atoms.", "notes_on_the_results": {"why_null": "Most of this design's stacks have no gap, so charge can cross their interfaces and pin the line-up. The mean barriers are left null, as are those of each stack with no gap."}, "run_times": ["r²SCAN and HSE06 on the channel's crystal in our DFT code (8 atoms): 8 s on 16 vCPUs (Intel Xeon).", "melt, quench and vibrations of the glass with PET-MAD, 6 runs (104 atoms): 1,401 to 1,928 s each on 4 vCPUs (AMD EPYC).", "r²SCAN relaxation of the glass in our DFT code, 6 runs (104 atoms): 164 to 677 s each on 16 vCPUs (AMD EPYC, Intel Xeon).", "levels of the glass in our DFT code, once with HSE06 and twice with dielectric-dependent PBE0, 6 runs (104 atoms): 376 to 603 s each on 16 vCPUs (Intel Xeon).", "melt and quench of the insulator on the channel with PET-MAD, 10 runs (271 atoms): 917 to 2,056 s each on 16 vCPUs (AMD EPYC).", "r²SCAN relaxation of the stack in our DFT code, 10 runs (367 atoms): 261 to 709 s each on 16 vCPUs (AMD EPYC, Intel Xeon)."]}